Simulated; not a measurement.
{"step": "MoCl* → Mo* + Cl*", "face": "Mo₅Si₃(110)", "about": "Part of a network of reactions for the thermal atomic layer deposition of Mo5Si3 on itself. The slab was cut from the crystal at rev-vdW-DF2's lattice (a = 9.661, c = 4.905 Å), and is 6.8 Å thick, with its lowest 39% of atoms held and Si outermost. In rev-vdW-DF2 it had the lowest surface energy of 18 endings of 3 low-index faces that aren't polar, each in its smallest cell, at chemical potentials midway between those of the film's equilibria with its two neighbouring solids. In rev-vdW-DF2's tests of this slab with Cl, CO and an adatom, a finer k-mesh than the energies' moved an energy of adsorption by up to 0.01 eV (0.7%), a wider cell (where the site was the same) by 0.010 eV (0.5%), and more held layers by 0.11 eV (5.8%), where the percentages are of those energies' mean size.", "method": "Plane-wave PAW DFT in our DFT code. rev-vdW-DF2 made the structures and vibrations, from starts that learned potentials proposed, and r²SCAN+rVV10, optB88-vdW and RPBE are single points on those structures. optB88-vdW is close kin to rev-vdW-DF2, so their agreement shows little, and RPBE has no dispersion, so it binds large fragments too weakly. A star marks what is adsorbed. Each fragment is alone in its cell on a clean face, where a film that grows is crowded and rough. Energies are electronic, with no zero-point energy unless they say so. The slab is Mo30Si24, with its lowest 21 atoms held, in a cell of 1.01 nm² by 22.5 Å, with a dipole correction. Its k-mesh is 2×2 shifted for structures and 3×3 for energies, which are extrapolated from a Gaussian smearing of 0.2 eV. Each energy had a search for lower electronic states. rev-vdW-DF2's also tested for a magnet, and the other methods have spin only where it found one. Wavenumbers are with the slab held still, so by the reduced mass the stretch of a bond to one of its atoms is too low, by up to about half where that atom is much the lighter. Reactants and products are each at their lowest found, and apart, from runs that aren't among those timed here. Atoms count as bonded within 1.22 times the sum of their covalent radii plus 0.1 Å, and hollows of different stacking aren't told apart.", "search": "The learned potential PET-MAD began 18 scans and 40 guesses with the bonds half made, and refined the lowest, which it also tried at 24 other places. Another learned potential climbed from 32 copies of the lowest tops. DFT tried 3 of the lowest paths, and a lower one may exist. Moves between sites and conformers are taken to be faster than the step. One calculator jumped between all these structures, which is the likely cause of any warning on its trajectory's energy.", "known_errors": ["Against 15 barriers of small molecules on Ru, Rh, Ir and NiAl, derived from measurements (three are those of functionals that match molecular beams, one of them RPBE), the mean absolute error was 0.41 eV (46% of the mean size) in rev-vdW-DF2, 0.50 (55%) in r²SCAN+rVV10, 0.35 (39%) in optB88-vdW and 0.16 (18%) in RPBE. On average rev-vdW-DF2 put the 7 from the gas 0.56 eV (77%) too low, the 5 splittings on the surface 0.29 eV (31%) too low and the 3 recombinations 0.28 eV (22%) too high. In rev-vdW-DF2, 29 differences between them of over 0.2 eV (0.87 on average) were 58% off, and 86% had the right sign. So rev-vdW-DF2 missed our pass mark (0.2 eV and 25%, with differences under 50% off and 85% right in sign). RPBE met it. Trends between faces are barely tested. No measured case had a halogen, a precursor or a large ligand, or was on Mo or a silicide.", "In all 26 whole reactions that were checked against tabulated enthalpies (of metal halides, carbonyls and RuO₄), all four methods put the way from the gaseous precursor to the film too far uphill, by a mean 1.6 to 1.9 eV a molecule (47% to 57% of the mean size). Their spread doesn't show this error, and how it's shared among the steps is unknown.", "A random 162 steps were searched again on PET-MAD alone, about three times as hard and from another seed. In rev-vdW-DF2 its top was over 0.1 eV lower (about 14% of a typical barrier) in 24, and that much higher in 11. Only 10 of the lower ones were converged saddles that lead to the products, and those were at most 0.5 eV lower.", "As a test of the program alone, VASP made r²SCAN+rVV10 single points on the same structures for 1099 steps of smaller fragments without spin. Its barriers differed from our DFT code's by a mean 0.004 eV (0.6% of their mean size), and by at most 0.03."], "outcome": "The top is a saddle that was converged on DFT's forces, with a negative curvature along its mode. DFT relaxations from its two sides gave the structures before and after it. Those could stop at 0.05 eV/Å, so either may be a shelf and no true minimum.", "top_above_the_reactants_eV": {"rev-vdW-DF2": 1.43, "r²SCAN+rVV10": 1.49, "optB88-vdW": 1.47, "RPBE": 1.59, "range": "0.16 eV, 11% of their mean size (0.06 eV without RPBE)"}, "reaction_energy_eV": {"rev-vdW-DF2": 0.59, "r²SCAN+rVV10": 0.63, "optB88-vdW": 0.61, "RPBE": 0.8, "range": "0.21 eV, 32% of their mean size (0.04 eV without RPBE)", "signs": "agree"}, "rates": {"about": "By transition-state theory, at kT/h over the highest in free energy of the top and the two sides, with no tunnelling, diffusion or count of equivalent paths. Where two fragments meet, a constant is per site, and is to be multiplied by both coverages. The adsorbate's atoms vibrate harmonically on a rigid slab, with imaginary modes and those under 50 cm⁻¹ raised to that, which understates the entropy of what is loosely bound.", "°C": [200, 300, 400], "forward": {"rev-vdW-DF2_zero_point_change_to_the_top_eV": -0.01, "rev-vdW-DF2_prefactor_over_the_top_at_300_°C_per_s": "1.0e+12", "log10_rate_constant_per_s": {"rev-vdW-DF2": [-3.2, -0.5, 1.4], "r²SCAN+rVV10": [-3.7, -1.0, 1.0], "optB88-vdW": [-3.6, -0.8, 1.1], "RPBE": [-4.8, -1.8, 0.2], "range": [1.6, 1.3, 1.2], "range_without_RPBE": [0.5, 0.5, 0.4]}}, "backward": {"rev-vdW-DF2_zero_point_change_to_the_top_eV": -0.01, "rev-vdW-DF2_prefactor_over_the_top_at_300_°C_per_s": "4.0e+12", "log10_rate_constant_per_s": {"rev-vdW-DF2": [3.8, 5.3, 6.4], "r²SCAN+rVV10": [3.5, 5.1, 6.3], "optB88-vdW": [3.6, 5.2, 6.3], "RPBE": [4.4, 5.8, 6.8], "range": [0.9, 0.7, 0.5], "range_without_RPBE": [0.3, 0.2, 0.1]}}}, "in_rev-vdW-DF2": {"apart": {"MoCl*": "Mo to 3 Mo and 3 Si", "Mo*": "Mo to 3 Mo and 3 Si", "Cl*": "Cl to 2 Mo"}, "along_the_path": {"before": {"eV_against_the_top_on_the_structures_mesh": -1.31, "parting_Mo1–Cl2_Å": 2.56, "bonded": "Mo to 3 Mo and 3 Si; Cl to 2 Mo"}, "top": {"eV_against_the_top_on_the_structures_mesh": 0.0, "parting_Mo1–Cl2_Å": 3.58, "bonded": "Mo to 3 Mo and 3 Si; Cl to 1 Mo and 1 Si"}, "after": {"eV_against_the_top_on_the_structures_mesh": -0.15, "parting_Mo1–Cl2_Å": 4.54, "bonded": "Mo to 3 Mo and 3 Si; Cl to 1 Si"}}, "at_the_top": {"bonds_to_the_slab_Å": {"Mo1–Si(s)": [2.37, 2.4, 2.43], "Mo1–Mo(s)": [2.85, 2.85, 3.06], "Cl2–Si(s)": [2.21], "Cl2–Mo(s)": [2.98]}, "bader_charge_e": -0.63, "bader_charges_e": {"Mo1": 0.06, "Cl2": -0.69}, "work_function_eV": {"clean": 4.92, "with_it": 4.56}, "d_band_centre_of_the_bonded_atoms_when_clean_eV": -0.35, "largest_move_of_a_slab_atom_Å": 0.2, "wavenumbers_cm-1": "27i 103 113 187 209 240", "structure_Å": "Mo1 0.00 0.00 0.68; Cl2 -2.09 2.70 1.73; Mo(s) 0.67 0.58 -2.03; Si(s) -1.05 -1.28 -1.01; Mo(s) -1.91 1.38 -0.93; Mo(s) 1.69 -1.92 -0.99; Si(s) 2.31 0.49 0.10; Si(s) 0.59 2.23 0.03; Si(s) -1.39 3.88 -0.01"}}, "run_times": ["a search for a fragment's poses with the learned potential PET-MAD (56 atoms): 201 s on 16 vCPUs (Intel Xeon).", "a search for a step's saddles with the learned potential PET-MAD (56 atoms): 763 s on 16 vCPUs (AMD EPYC).", "rev-vdW-DF2 search for a saddle and its ends in our DFT code, with the learned potential PET-MAD choosing the steps, 2 runs (56 atoms): 488 to 770 s each on 16 vCPUs (AMD EPYC, Intel Xeon).", "rev-vdW-DF2 relaxation of a slab in our DFT code (54 atoms): 20 s on 16 vCPUs (AMD EPYC).", "rev-vdW-DF2 single point on a slab in our DFT code, with a search for lower electronic states, 3 runs (54 to 56 atoms): 14 to 183 s each on 16 vCPUs (AMD EPYC, Intel Xeon).", "r²SCAN+rVV10 single point on a slab in our DFT code, with a search for lower electronic states, 2 runs (54 to 56 atoms): 68 to 105 s each on 16 vCPUs (AMD EPYC, Intel Xeon).", "optB88-vdW single point on a slab in our DFT code, with a search for lower electronic states, 2 runs (54 to 56 atoms): 19 to 80 s each on 16 vCPUs (AMD EPYC, Intel Xeon).", "RPBE single point on a slab in our DFT code, with a search for lower electronic states, 2 runs (54 to 56 atoms): 16 to 42 s each on 16 vCPUs (AMD EPYC).", "searches for saddles and their ends with a learned potential, and not DFT (56 atoms): 22 s on one shared H100.", "rev-vdW-DF2 force constants of an adsorbate by finite differences in our DFT code (56 atoms): 287 s on 16 vCPUs (Intel Xeon)."]}